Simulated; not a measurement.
{"material": "amorphous Si₆₃Y₂₅Al₁₂ oxide", "nominal_atomic_percent": {"Al": 4.26, "O": 64.48, "Si": 22.38, "Y": 8.88}, "how_its_cells_were_made": "The learned potential PET-MAD-S 1.6 cooled 6 melts of about 100 atoms (starting temperature 3900 to 4200 K) at 85 to 92 K/ps, with its pressure corrected to DFT's, to 45% of their starting temperature, and then to 300 K in a few ps. VASP, in r²SCAN+rVV10 without spin, then relaxed each glass's atoms and volume at 0 K. Springs kept the hot anions from pairing. So fast a quench leaves more disorder than a real glass has, and the composition may really crystallise or unmix.", "cell": "Number 1 of 6. One cell's values scatter about the glass's.", "atoms_in_the_cell": {"Al": 5, "O": 65, "Si": 22, "Y": 9}, "structure": {"method": "A learned potential's quench, last relaxed in r²SCAN+rVV10 by our DFT code.", "cubic_cell_side_angstrom": 11.125, "positions_angstrom": {"Al": [[7.25, 3.01, 5.17], [6.27, 4.44, 9.99], [8.29, 10.87, 7.78], [3.44, 5.77, 6.79], [4.77, 1.79, 0.18]], "O": [[5.0, 5.58, 6.06], [2.4, 5.98, 1.64], [0.9, 6.19, 3.81], [4.89, 3.42, 10.65], [7.52, 3.27, 10.25], [8.64, 8.67, 3.23], [1.92, 10.7, 5.9], [2.0, 0.1, 3.2], [2.4, 3.7, 0.24], [6.97, 6.0, 10.63], [8.24, 5.14, 1.7], [5.82, 4.73, 8.37], [9.42, 5.11, 8.79], [0.44, 2.59, 7.12], [7.24, 10.77, 4.51], [0.65, 1.51, 4.84], [10.0, 2.59, 9.5], [0.46, 7.52, 1.16], [3.16, 9.97, 8.78], [3.42, 6.96, 8.16], [9.64, 11.11, 3.54], [9.22, 11.01, 6.25], [0.85, 4.04, 2.37], [2.69, 4.24, 7.02], [4.88, 10.51, 5.44], [7.84, 1.32, 8.4], [0.25, 2.05, 1.04], [0.82, 4.45, 8.8], [0.6, 9.2, 7.72], [2.84, 8.56, 1.99], [6.12, 0.69, 10.98], [4.7, 0.93, 7.48], [8.61, 1.94, 4.8], [0.31, 5.04, 6.24], [1.22, 0.69, 9.08], [7.78, 10.78, 1.76], [7.87, 6.3, 4.07], [9.02, 7.37, 0.36], [4.24, 1.72, 1.81], [4.62, 4.58, 1.73], [1.77, 10.55, 0.05], [6.86, 7.34, 1.87], [7.47, 9.7, 10.45], [2.9, 4.44, 3.91], [10.91, 4.42, 11.09], [10.82, 8.88, 10.2], [6.23, 8.4, 4.32], [7.46, 4.33, 6.3], [2.24, 6.87, 5.94], [2.54, 7.63, 10.63], [5.8, 2.04, 5.26], [9.82, 10.59, 8.68], [9.48, 4.21, 3.83], [10.1, 9.72, 1.29], [3.74, 0.76, 10.31], [5.21, 10.31, 2.8], [8.68, 0.95, 10.87], [4.18, 5.73, 10.45], [9.32, 7.96, 8.23], [6.96, 9.78, 7.83], [6.89, 3.85, 3.64], [5.08, 8.22, 9.69], [10.65, 7.37, 5.74], [3.4, 1.52, 5.01], [7.16, 6.68, 7.26]], "Si": [[2.02, 0.65, 4.67], [2.11, 7.51, 1.09], [7.33, 7.68, 3.4], [8.63, 0.33, 4.82], [6.3, 5.31, 6.97], [3.86, 4.5, 0.35], [9.01, 10.03, 2.48], [0.87, 3.55, 0.79], [8.42, 2.12, 9.67], [1.88, 5.21, 2.99], [8.14, 4.87, 3.3], [3.83, 7.18, 9.74], [7.76, 6.42, 0.85], [10.43, 9.03, 8.63], [7.47, 11.02, 0.2], [0.75, 6.42, 5.4], [2.46, 11.03, 9.78], [4.71, 0.99, 5.9], [5.83, 9.99, 4.2], [10.37, 8.27, 0.49], [1.14, 3.99, 7.27], [10.51, 4.21, 9.51]], "Y": [[3.36, 10.62, 1.77], [10.59, 2.45, 3.37], [10.93, 0.39, 10.76], [4.58, 3.22, 3.38], [2.52, 8.87, 6.97], [5.33, 10.65, 9.0], [9.27, 6.1, 6.85], [7.23, 7.9, 9.11], [0.25, 0.54, 7.05]]}}, "density": {"method": "The volume that VASP's r²SCAN+rVV10 gave after the learned potential's quench.", "known_error": "It was 4% from the measured density (root mean square) in 45 oxide glasses and dense films.", "g_per_cm3": 3.13}, "thermal_conductivity": {"method": "Calculated by the harmonic theory of Allen and Feldman, in r²SCAN+rVV10 without spin, by our plane-wave PAW DFT code. That relaxed the cell's atoms again at its volume, to 0.003 eV/Å, and found its force constants by perturbation theory, at 500 eV and Γ. They were interpolated to 4×4×4 wavevectors, with the long-ranged forces of the Born charges. A mode's diffusivity sums its couplings to the others by the heat flux, and we gave that sum's delta function a Gaussian's standard deviation of 1.4 meV, which is four spacings of the lower half of the modes. The modes have Bose–Einstein statistics, and the structure is frozen at every temperature. Anharmonicity, the long free paths of sound waves, any electrons' heat and a film's interfaces are left out.", "known_error": "It usually reads low, and it failed its check on films. For about 55 bulk oxide glasses at room temperature, it gave a median 0.8 of the measured value, and 0.65 to 1.1 for eight in ten. About a quarter of those were measured as diffusivities, which we multiplied by our own heat capacities. For 19 oxide and nitride films the median was 0.8 too, but that range was 0.5 to 1.6, and it predicted the changes between one laboratory's films no better than assuming none. In–Zn and In–Ga–Zn oxides read 0.45 to 0.75, and no oxide of Hf or Zr could be checked. Other temperatures are nearly unchecked, and the cold values can be much lower still, as Si₃N₄'s was at 100 K.", "at_300_k_w_per_m_k": 0.797, "along_x_y_and_z_at_300_k_w_per_m_k": [0.821, 0.794, 0.778], "by_temperature_w_per_m_k": {"100 K": 0.422, "150 K": 0.571, "200 K": 0.672, "250 K": 0.744, "300 K": 0.797, "400 K": 0.871, "500 K": 0.916, "600 K": 0.946}}, "dielectric_response": {"method": "Perturbation theory in r²SCAN+rVV10 by our DFT code, on a shifted 2×2×2 mesh, with the ions' part from the harmonic modes at Γ. One soft mode can dominate that part in a cell.", "known_error": "These weren't themselves checked against measurements. In 356 oxide cells both constants were a median 2% above those of a method in VASP, whose static constant erred by about 25% against measured oxides. That one was 1.6 to 1.8 times too high for five of nine films with much La or Zr, and only 0.4 to 0.6 of the four highest measured constants, those of Nb₂O₅, SrTa₂O₆, LaLuO₃ and a bismuth borate.", "electronic_dielectric_constant": 2.65, "static_dielectric_constant": 7.05, "mean_born_charges_e": {"Al": 2.76, "O": -1.79, "Si": 3.21, "Y": 3.59}}, "run_times": ["r²SCAN+rVV10 relaxation, perturbation theory with a field and Allen–Feldman sums in our DFT code (101 atoms): 442 s on 16 vCPUs (AMD EPYC)."]}